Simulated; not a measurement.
{"formula": "Nb5Rh6Sn", "space_group": "Cmmm", "property": "electric field gradients and quadrupole couplings", "method": {"name": "r²SCAN", "program": "dft", "known_error": "In our tests on 74 crystals, none a known magnet or with a U, 83 quadrupole couplings lay typically 10% from the measured ones, but small ones can be far off, and in four salts with nearly degenerate d orbitals Fe's Mössbauer splittings were mostly 1.6 to 3 times too large."}, "notes": ["The gradients are for atoms at rest. Vzz is the tensor's principal value of largest size. A coupling is the size of eQVzz/h, for the isotope's tabulated quadrupole moment Q (Stone, IAEA, INDC(NDS)-0833, 2021). A site's number counts its element's sites in the structure's order.", "Spin–orbit coupling is left out, which can move the gradients at and beside Sn. In our tests it moved some heavy elements' by next to nothing, and Bi's in Bi₂Se₃ by over half.", "The gradients are those of the magnetic state, whose order, uneven filling of the orbitals or slight distortion can give a site a gradient or an asymmetry that the structure's symmetry forbids. Where it makes a site's atoms differ, the largest is given. An NQR line leaves out the hyperfine field of that order, which would split it."], "caution": "Some of these results are doubtful; see the notes after them.", "structure": {"cell": {"a": 4.055, "b": 12.263, "c": 7.64}, "sites": [["Nb", "2a", 0, 0, 0], ["Nb", "4i", 0, 0.3314, 0], ["Nb", "4j", 0, 0.3311, 0.5], ["Rh", "4l", 0, 0.5, 0.2508], ["Rh", "8n", 0, 0.1684, 0.25], ["Sn", "2d", 0, 0, 0.5]], "relaxed_in": "r²SCAN", "starting_structure": "a calculated one from the Alexandria database"}, "values": {"sites": {"Nb1": {"Vzz_1e21_V_per_m2": 2.8, "asymmetry": 0.55, "Vzz_axis": "along c", "isotope": "93Nb", "quadrupole_coupling_size_MHz": 21.7, "highest_NQR_line_MHz": 3.52}, "Nb2": {"Vzz_1e21_V_per_m2": -2.28, "asymmetry": 0.58, "Vzz_axis": "along c", "isotope": "93Nb", "quadrupole_coupling_size_MHz": 17.6, "highest_NQR_line_MHz": 2.86}, "Nb3": {"Vzz_1e21_V_per_m2": 0.74, "asymmetry": 0.25, "Vzz_axis": "along c", "isotope": "93Nb", "quadrupole_coupling_size_MHz": 5.76, "highest_NQR_line_MHz": 0.956}, "Rh1": {"Vzz_1e21_V_per_m2": -3.92, "asymmetry": 0.6}, "Rh2": {"Vzz_1e21_V_per_m2": 3.41, "asymmetry": 0.46}, "Sn": {"Vzz_1e21_V_per_m2": 6.67, "asymmetry": 0.23}}}, "ground_state": {"method": "r²SCAN", "program": "dft", "energy_above_hull_meV_per_atom": 58, "magnetic_order": "antiferromagnetic", "kind_of_order_is_decided_in_this_method": false}, "notes_on_the_results": {"notes": ["By Löwdin's projections, Nb1's d orbitals hold 4.23 electrons, and dxy + dx²−y² − (dxz + dyz)/2 − dz² is +0.27, with z along the axis of Vzz; Nb2's d orbitals hold 4.17 electrons, and dxy + dx²−y² − (dxz + dyz)/2 − dz² is +0.18, with z along the axis of Vzz; Nb3's d orbitals hold 4.22 electrons, and dxy + dx²−y² − (dxz + dyz)/2 − dz² is +0.19, with z along the axis of Vzz. These counts move charge from anions to cations, so they compare only between sites with like neighbours, and to about 0.03 electron. A positive imbalance makes Vzz more positive, but uneven p orbitals, which aren't counted, often outweigh it.", "At Rh1, Rh2 and Sn, a coarser mesh of k-points may change the gradient by up to a quarter, or by 0.04 × 10²¹ V/m² where it is small.", "The remaining notes are on the crystal's structure and ground state.", "The magnetic order is undecided, since the lowest states are too close to rank with confidence. Only some starts reach its moments, and DFT often gives such a metal moments that the real one lacks, so this one's may not be real."]}, "run_times": {"this_property": ["r²SCAN single point with electric field gradients, 2 runs (24 atoms, spin-polarised): 1.8 min (288 k-points) and 3.8 min (576 k-points) on 16 vCPUs (AMD EPYC).", "r²SCAN single point (24 atoms, 288 k-points, spin-polarised): 2.9 min on 16 vCPUs (Intel Xeon).", "Together these used 2.3 vCPU-hours."]}}